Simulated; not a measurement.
{"material": "Ce(111) on Mo₂C(101) (ζ-Fe₂N structure)", "family": "metal films on ceramics with which they would react", "design": {"metal": "Ce(111)", "substrate": "Mo2C(101)"}, "interface": "Ce(111) on Mo₂C(101) (ζ-Fe₂N structure)", "metal_structure": "fcc", "model": "A clean film on a clean face, at 0 K. It is strained to a common cell with at least six of its atoms to a layer, and never to a smaller one or a multiple of that, even where the two lattices match, so it usually meets the face at many different sites. The work of adhesion is the work to part them, or twice the metal's surface energy if that is less. The contact angle follows from it by the Young–Dupré equation.", "method": "r²SCAN+rVV10 with PAW, in the DFT code. The learned potential PET-MAD searched for the face's reconstruction and the film's placing, and DFT relaxed the lowest that it found, with the ceramic's lower half held and the film's outer layers rigid. There is no dipole correction. The search had left different reconstructions on the slab's top and its underside, and the film was laid on each. The first is the top's, and the second is the underside's, copied to the top. The work is counted from the more stable interface, which is the first, to the lower of the two bare slabs and of the two free films. The structures, the distances and the work before the sides relax are that interface's. The ceramic's surface energy is that of a slab with the lower of those two reconstructions on both sides, by r²SCAN+rVV10, with its own PAW datasets and a smooth cutoff centred on 450 eV. Each material's crystal, the ceramic's surface energy and the metal's were calculated once beforehand, and aren't among this design's timed runs. The crystals are from the DFT code, and a surface energy whose method isn't given above is from the DFT code.", "check_against_measurements": {"summary": "This method failed its check. On 45 pairs that would react, changes in the work of adhesion were 1.3 J/m² from those of liquid drops, mostly read at second hand, where 0.45 was allowed and predicting none gives 0.94. Under half of the large changes had the right sign. The drops' works were divided by 0.78, for temperature. A real drop lies on the products of its reaction, while this film lies on the unreacted crystal. The angle was not scored, and the height and any barrier are unchecked.", "properties": {}}, "warnings": ["To fit the cell, the film is strained by over 7% in one direction, far more than a thick film would hold. The work to part is that strained film's, while the metal's surface energy, which sets the contact angle and caps the work of adhesion, is the unstrained one."], "caution": "Some of these results are doubtful; see the notes after them.", "work_of_adhesion_J_per_m2": 2.87, "work_to_part_J_per_m2": 3.55, "work_to_part_before_sides_relax_J_per_m2": 4.63, "work_to_part_by_PET_MAD_J_per_m2": null, "given_back_as_sides_relax_J_per_m2": null, "contact_angle_degrees": 0, "metal_surface_energy_J_per_m2": 1.44, "ceramic_surface_energy_mean_of_both_faces_J_per_m2": 3.02, "first_layer_above_highest_ceramic_atom_angstrom": 2.02, "first_layer_to_nearest_ceramic_atom": {"Ce–Mo": {"least_angstrom": 2.84, "mean_angstrom": 3.07, "film_atoms": 9, "film_atoms_near_the_least": 7, "near_means_within_angstrom": 0.35}, "Ce–C": {"least_angstrom": 2.48, "mean_angstrom": 2.9, "film_atoms": 9, "film_atoms_near_the_least": 6, "near_means_within_angstrom": 0.35}}, "in_the_top_angstrom_of_a_cell_of_the_bare_face": "2 C and 4 Mo, for the reconstruction under the film", "area_angstrom2": 84.8, "film_principal_strains": [0.0794, -0.0559], "angle_as_laid_between_film_shortest_in_plane_bond_and_face_shortest_repeat_degrees": 13.1, "k_mesh": [3, 3, 1], "crystals": ["Mo₂C is indexed in Pbcn, with a = 4.718 Å, b = 6.040 Å, c = 5.197 Å, as DFT relaxed it. It started from the Materials Project's entry mp-1552, which PET-MAD relaxed first."], "structure_relaxed_by_PET_MAD": {"cell_angstrom": [[-7.02, 6.04, 0.0], [-7.02, -6.04, 0.0], [0.0, 0.0, 30.277]], "elements": ["Mo", "Mo", "Mo", "Mo", "C", "C", "C", "C", "Mo", "Mo", "Mo", "Mo", "Mo", "Mo", "Mo", "Mo", "C", "C", "C", "C", "Mo", "Mo", "Mo", "Mo", "Mo", "Mo", "Mo", "Mo", "C", "C", "C", "C", "Mo", "Mo", "Mo", "Mo", "Mo", "Mo", "Mo", "Mo", "C", "C", "C", "C", "Mo", "Mo", "Mo", "Mo", "Mo", "Mo", "Mo", "Mo", "C", "C", "C", "C", "Mo", "Mo", "Mo", "Mo", "Mo", "Mo", "Mo", "Mo", "C", "C", "C", "C", "Mo", "Mo", "Mo", "Mo", "Ce", "Ce", "Ce", "Ce", "Ce", "Ce", "Ce", "Ce", "Ce", "Ce", "Ce", "Ce", "Ce", "Ce", "Ce", "Ce", "Ce", "Ce", "Ce", "Ce", "Ce", "Ce", "Ce", "Ce", "Ce", "Ce", "Ce", "Ce", "Ce", "Ce", "Ce", "Ce", "Ce", "Ce", "Ce", "Ce"], "positions_angstrom": [[-6.094, 3.778, 5.5], [-6.094, -2.262, 5.5], [-6.236, 0.759, 5.655], [-6.236, -5.281, 5.655], [-1.283, 0.702, 5.688], [-8.303, 0.702, 5.688], [-4.729, 2.273, 5.515], [-4.729, -3.767, 5.515], [-3.352, 0.756, 6.053], [-10.371, 0.756, 6.053], [-10.419, -2.264, 6.266], [-3.399, -2.264, 6.266], [-8.244, -3.729, 7.119], [-8.244, 2.31, 7.119], [-8.212, -0.7, 7.238], [-1.192, -0.7, 7.238], [-11.745, -0.741, 5.513], [-4.725, -0.741, 5.513], [-6.771, 3.784, 7.381], [-6.771, -2.256, 7.381], [-12.323, -0.73, 7.677], [-5.303, -0.73, 7.677], [-5.309, 2.242, 7.677], [-5.309, -3.798, 7.677], [-10.127, -2.226, 8.815], [-3.107, -2.226, 8.815], [-3.076, 0.716, 8.804], [-10.096, 0.716, 8.804], [-5.149, 0.739, 9.147], [-12.168, 0.739, 9.147], [-8.659, -3.759, 9.147], [-8.659, 2.281, 9.147], [-7.227, -5.304, 9.407], [-7.227, 0.736, 9.407], [-7.194, -2.284, 9.443], [-7.194, 3.756, 9.443], [-5.011, 2.303, 10.577], [-5.015, -3.744, 10.594], [-11.999, -0.716, 10.63], [-4.976, -0.724, 10.628], [-7.067, -0.759, 10.886], [-7.072, 5.287, 10.895], [-10.586, -2.262, 10.924], [-3.573, -2.266, 10.938], [-9.14, -0.751, 11.153], [-2.127, -0.758, 11.184], [-9.144, -3.769, 11.17], [-9.144, 2.276, 11.164], [-6.96, 3.769, 12.367], [-6.959, -2.299, 12.344], [-6.906, 0.71, 12.39], [-6.922, -5.32, 12.404], [-1.991, 0.744, 12.661], [-8.99, 0.759, 12.635], [-5.474, 2.266, 12.607], [-5.478, -3.782, 12.655], [-4.073, 0.712, 12.892], [-11.079, 0.711, 12.873], [-11.004, -2.311, 12.989], [-3.996, -2.318, 13.02], [-8.839, -3.721, 14.017], [-8.778, 2.344, 14.009], [-8.856, -0.779, 14.043], [-1.886, -0.755, 14.109], [-10.886, -0.708, 14.433], [-3.908, -0.727, 14.462], [-7.418, -2.266, 14.458], [-7.404, 3.868, 14.5], [-12.94, -0.698, 14.567], [-5.964, -0.77, 14.495], [-5.985, 2.334, 14.588], [-6.033, -3.829, 14.637], [-12.718, 0.432, 17.42], [-17.817, 3.807, 16.366], [-14.718, 3.684, 16.923], [-14.541, -2.422, 16.949], [-17.987, 1.117, 16.162], [-15.335, 0.743, 16.732], [-17.39, -4.826, 15.985], [-21.288, 0.59, 16.701], [-18.086, -2.219, 16.463], [-13.42, 1.736, 19.766], [-10.088, -0.162, 19.386], [-14.375, 5.07, 19.304], [-16.049, -0.532, 19.201], [-12.731, -1.677, 19.388], [-16.674, 2.652, 19.556], [-18.052, -2.75, 19.22], [-15.303, -3.766, 19.253], [-18.908, 0.869, 18.769], [-14.837, 2.955, 22.11], [-11.717, 1.613, 22.11], [-8.597, 0.271, 22.11], [-17.177, 0.942, 22.11], [-14.057, -0.4, 22.11], [-10.937, -1.742, 22.11], [-19.517, -1.071, 22.11], [-16.397, -2.414, 22.11], [-13.277, -3.756, 22.11], [-12.237, -0.177, 24.777], [-16.137, 4.521, 24.777], [-13.017, 3.179, 24.777], [-14.577, -2.19, 24.777], [-18.477, 2.508, 24.777], [-15.357, 1.166, 24.777], [-16.917, -4.203, 24.777], [-20.817, 0.494, 24.777], [-17.697, -0.848, 24.777]]}, "structure_relaxed_by_DFT": {"cell_angstrom": [[-7.02, 6.04, 0.0], [-7.02, -6.04, 0.0], [0.0, 0.0, 30.277]], "elements": ["Mo", "Mo", "Mo", "Mo", "C", "C", "C", "C", "Mo", "Mo", "Mo", "Mo", "Mo", "Mo", "Mo", "Mo", "C", "C", "C", "C", "Mo", "Mo", "Mo", "Mo", "Mo", "Mo", "Mo", "Mo", "C", "C", "C", "C", "Mo", "Mo", "Mo", "Mo", "Mo", "Mo", "Mo", "Mo", "C", "C", "C", "C", "Mo", "Mo", "Mo", "Mo", "Mo", "Mo", "Mo", "Mo", "C", "C", "C", "C", "Mo", "Mo", "Mo", "Mo", "Mo", "Mo", "Mo", "Mo", "C", "C", "C", "C", "Mo", "Mo", "Mo", "Mo", "Ce", "Ce", "Ce", "Ce", "Ce", "Ce", "Ce", "Ce", "Ce", "Ce", "Ce", "Ce", "Ce", "Ce", "Ce", "Ce", "Ce", "Ce", "Ce", "Ce", "Ce", "Ce", "Ce", "Ce", "Ce", "Ce", "Ce", "Ce", "Ce", "Ce", "Ce", "Ce", "Ce", "Ce", "Ce", "Ce"], "positions_angstrom": [[-6.094, 3.778, 5.5], [-6.094, -2.262, 5.5], [-6.236, 0.759, 5.655], [-6.236, -5.281, 5.655], [-1.283, 0.702, 5.688], [-8.303, 0.702, 5.688], [-4.729, 2.273, 5.515], [-4.729, -3.767, 5.515], [-3.352, 0.756, 6.053], [-10.371, 0.756, 6.053], [-10.419, -2.264, 6.266], [-3.399, -2.264, 6.266], [-8.244, -3.729, 7.119], [-8.244, 2.31, 7.119], [-8.212, -0.7, 7.238], [-1.192, -0.7, 7.238], [-11.745, -0.741, 5.513], [-4.725, -0.741, 5.513], [-6.771, 3.784, 7.381], [-6.771, -2.256, 7.381], [-12.323, -0.73, 7.677], [-5.303, -0.73, 7.677], [-5.309, 2.242, 7.677], [-5.309, -3.798, 7.677], [-10.127, -2.226, 8.815], [-3.107, -2.226, 8.815], [-3.076, 0.716, 8.804], [-10.096, 0.716, 8.804], [-5.149, 0.739, 9.147], [-12.168, 0.739, 9.147], [-8.659, -3.759, 9.147], [-8.659, 2.281, 9.147], [-7.227, -5.304, 9.407], [-7.227, 0.736, 9.407], [-7.194, -2.284, 9.443], [-7.194, 3.756, 9.443], [-5.02, 2.317, 10.574], [-5.02, -3.728, 10.582], [-11.999, -0.721, 10.628], [-4.977, -0.725, 10.632], [-7.069, -0.755, 10.882], [-7.074, 5.292, 10.888], [-10.582, -2.266, 10.931], [-3.57, -2.269, 10.946], [-9.149, -0.744, 11.135], [-2.134, -0.752, 11.157], [-9.148, -3.781, 11.164], [-9.14, 2.274, 11.164], [-6.974, 3.769, 12.351], [-6.965, -2.304, 12.327], [-6.926, 0.708, 12.379], [-6.942, -5.321, 12.382], [-1.998, 0.729, 12.642], [-8.998, 0.75, 12.628], [-5.493, 2.271, 12.59], [-5.488, -3.782, 12.629], [-4.085, 0.695, 12.865], [-11.084, 0.697, 12.85], [-11.003, -2.324, 13.004], [-4.005, -2.316, 13.03], [-8.864, -3.688, 13.968], [-8.797, 2.367, 13.985], [-8.861, -0.767, 14.049], [-1.895, -0.739, 14.108], [-10.895, -0.713, 14.419], [-3.917, -0.721, 14.468], [-7.418, -2.269, 14.439], [-7.412, 3.864, 14.477], [-12.952, -0.696, 14.534], [-5.979, -0.76, 14.449], [-5.995, 2.33, 14.566], [-6.028, -3.814, 14.607], [-12.729, 0.333, 17.357], [-17.794, 3.851, 16.426], [-14.513, 3.65, 16.94], [-14.467, -2.371, 16.965], [-17.957, 1.141, 16.104], [-15.298, 0.891, 16.734], [-17.416, -4.865, 16.006], [-21.633, 0.696, 16.611], [-17.991, -2.238, 16.48], [-13.499, 2.19, 19.413], [-10.258, 0.376, 19.44], [-14.286, 5.351, 19.331], [-15.897, -0.277, 19.403], [-12.797, -1.57, 19.498], [-16.74, 3.049, 19.472], [-18.175, -2.374, 19.391], [-15.188, -3.6, 19.43], [-18.988, 1.161, 19.451], [-14.393, 2.808, 21.943], [-11.273, 1.466, 21.943], [-8.153, 0.124, 21.943], [-16.733, 0.795, 21.943], [-13.613, -0.547, 21.943], [-10.493, -1.889, 21.943], [-19.073, -1.218, 21.943], [-15.953, -2.56, 21.943], [-12.833, -3.903, 21.943], [-11.793, -0.323, 24.61], [-15.693, 4.374, 24.61], [-12.573, 3.032, 24.61], [-14.133, -2.337, 24.61], [-18.033, 2.361, 24.61], [-14.913, 1.019, 24.61], [-16.473, -4.35, 24.61], [-20.373, 0.348, 24.61], [-17.253, -0.994, 24.61]]}, "work_of_adhesion_is_capped": "The calculated work to part is larger than the metal's own work of cohesion, so the work of adhesion is the latter. The work to part is the interface's, and a margin of under about 0.1 J/m² doesn't settle which would break first.", "notes_on_the_results": {"warnings": ["The first layer's atoms have moved sideways against one another by 1.0 Å in rms, so that layer has turned or rearranged under the rest of the film, and the results are for that structure.", "The interface on the other reconstruction lies within 0.1 J/m² of this one, which is too near to tell which would form. It has a height of 2.06 Å.", "The film lies on a reconstruction that, when bare, is 0.17 J/m² above the other. The work to part assumes that the face has time to rebuild as it's bared, and would be 3.72 J/m² if it hadn't.", "The face's reconstructions come from short searches, so the film or the bare face may prefer yet another.", "By PET-MAD's energies of known phases, these two would react, by 0.15 eV an atom. This is their contact before any new phase has grown."], "why_null": "work_to_part_by_PET_MAD_J_per_m2 and given_back_as_sides_relax_J_per_m2 weren't calculated for the slabs that give the work to part."}, "run_times": ["search of a film's placings with PET-MAD (108 atoms): 112 s on 16 vCPUs (AMD EPYC).", "r²SCAN+rVV10 relaxation of a slab, 13 runs (36 to 108 atoms): 1,702 to 6,086 s each on 16 vCPUs (AMD EPYC, Intel Xeon).", "r²SCAN+rVV10 relaxation of a slab, 2 runs (72 atoms): 171 to 593 s each on 16 vCPUs (Intel Xeon).", "r²SCAN+rVV10 single point of a bare slab, 2 runs (72 atoms): 56 to 118 s each on 16 vCPUs (Intel Xeon).", "r²SCAN+rVV10 single point of a bare film in the DFT code, 2 runs (36 atoms): 66 to 128 s each on 16 vCPUs (Intel Xeon).", "r²SCAN+rVV10 single point of a joined cell, 2 runs (108 atoms): 173 to 333 s each on 16 vCPUs (Intel Xeon).", "search of a film's placings with PET-MAD (108 atoms): 65 s on 16 vCPUs (Intel Xeon).", "r²SCAN+rVV10 relaxation of a joined cell (108 atoms): 1,323 s on 16 vCPUs (Intel Xeon).", "r²SCAN+rVV10 relaxation of a bare slab, 2 runs (72 atoms): 170 to 296 s each on 16 vCPUs (Intel Xeon).", "r²SCAN+rVV10 relaxation of a bare film in the DFT code, 4 runs (36 atoms): 855 to 2,731 s each on 16 vCPUs (Intel Xeon)."]}